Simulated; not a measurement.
{"formula": "CaLaOsO6", "space_group": "P312", "property": "band gap", "method": {"name": "HSE06, without phonons or spin–orbit coupling", "program": "dft", "known_error": "In our one test on a magnet of a 4d or 5d metal HSE06's gap was about 2 eV wider than the measured one, and in 44 magnetic insulators of 3d metals it missed by 0.7 eV on average."}, "notes": ["The least direct gap is taken within one spin.", "HSE06's band edges were sought on its k-mesh, at points where the ground state's bands lie at or near their edges, and where its own levels pointed to a narrower gap. So a place that symmetry doesn't fix is usually taken from those bands, and is only rough.", "HSE06 with spin–orbit coupling isn't set up here for magnets.", "Spin–orbit coupling, which is left out, may change this gap.", "An atomic sphere holds only a third to three quarters of a 4d or 5d ion's spin.", "Coordinates of k are in the reciprocal axes of the conventional cell.", "The remaining notes are on the crystal's structure and ground state.", "Without a U, r²SCAN can turn an insulating oxide or halide with moments into a metal.", "The magnetic orders were compared without spin–orbit coupling, which is strong on Os, and can change which is lowest.", "r²SCAN can give a metal moments that are too large, or that the real one lacks, and can choose the wrong order."], "caution": "Some of these results are doubtful; see the notes after them.", "structure": {"cell": {"a": 5.517, "c": 4.98}, "sites": [["Ca", "1a", 0, 0, 0], ["La", "1d", "1/3", "2/3", 0.5], ["Os", "1e", "2/3", "1/3", 0], ["O", "6l", 0.3889, 0.0513, 0.7836]], "relaxed_in": "r²SCAN", "starting_structure": "a calculated one from the Alexandria database"}, "values": {"band_gap_eV": 0.68, "gap_type": "indirect", "valence_top_at": "near k = (0.33, 0.33, 0.16)", "conduction_bottom_at": "Γ", "least_direct_gap_eV": 0.85, "least_direct_gap_at": "Γ", "band_gap_with_spin_orbit_eV": null, "sizes_of_the_largest_moments_within_atomic_spheres_μB": {"Os": 0.44}}, "ground_state": {"method": "r²SCAN", "program": "dft", "energy_above_hull_meV_per_atom": 62, "band_gap_eV": 0.0, "band_gap_with_spin_orbit_eV": 0.0, "magnetic_order": "ferromagnetic"}, "notes_on_the_results": {"notes": ["Both edges belong to the majority spin.", "HSE06's state is the lower of two that were found with the d or f orbitals filled differently, by 22 meV per atom.", "HSE06 can hold up moments and open a false gap in a compound of a 4d or 5d metal that is really a metal, as many ruthenates and molybdates are.", "The structure was relaxed as a metal's, since r²SCAN leaves it no gap.", "The remaining notes are on the crystal's structure and ground state.", "The Os ions lie on a symmetry axis and, by a rough count from the net moment, may have their d level partly filled. Uniform strains that split it led to no clearly lower state, but no run started from a Jahn–Teller distortion that alternates from ion to ion. So r²SCAN could have missed a gap that needs such a distortion, or an order of the orbitals or charges."]}, "run_times": {"this_property": ["HSE06 single point with band energies (9 atoms, 150 k-points, bands at 11 k-points, spin-polarised): 2.6 min on 16 vCPUs (Intel Xeon).", "PBEsol+U single point, 3 runs (9 atoms, 3×3×3 k-mesh, spin-polarised): 8 to 23 s each on 4 vCPUs (Intel Xeon), summing to 53 s.", "PBEsol+U search for the lowest filling of the orbitals (9 atoms, 3×3×3 k-mesh, spin-polarised, light settings): 3.3 min on 4 vCPUs (Intel Xeon).", "PBEsol+U single point (9 atoms, 3×3×3 k-mesh, spin-polarised): 11 s on 4 vCPUs (Intel Xeon).", "HSE06 single point with band energies, 2 runs (9 atoms, 150 k-points, spin-polarised): 1.9 min (bands at 11 k-points) and 2.0 min (bands at 10 k-points) on 16 vCPUs (Intel Xeon).", "Together these used 2.0 vCPU-hours."]}}